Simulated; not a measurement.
{"formula": "Ag2SiS3", "space_group": "Cmc2_1", "property": "second-order optical susceptibility", "method": {"name": "r²SCAN perturbation theory to third order, for the electrons at low frequency with the ions held", "program": "The DFT code, with our own scripts for the figures over directions", "known_error": "In our tests on 17 crystals with gaps over 1.5 eV in r²SCAN, a main entry was typically 15% from the one measured with infrared light and at worst 3 times it, in NaNO₂, and small entries were far rougher."}, "notes": ["The response has local fields but no excitons, and keeps r²SCAN's own gap, which is about 1.7 eV on its k-mesh, though a mesh can miss the band edges.", "d is half of χ⁽²⁾, in Voigt's notation with x, y and z along a, b and c. Symmetry, and Kleinman's at low frequency, gives the entries that aren't listed, and all change sign in the inverted crystal.", "A powder's d is Kurtz and Perry's root mean square over orientations, which ignores phase matching. The largest d is a size, without its sign.", "The remaining notes are on the crystal's structure and ground state.", "r²SCAN puts Cu's and Ag's filled d levels too high, so such a compound's gap is typically 0.6 to 1.1 eV too narrow, and can close."], "caution": "The crystal's structure or ground state is in some doubt; see the notes after the results.", "structure": {"cell": {"a": 11.546, "b": 7.055, "c": 6.28}, "sites": [["Ag", "8b", 0.1482, 0.1353, 0], ["Si", "4a", 0, 0.3463, 0.472], ["S", "4a", 0, 0.3707, 0.8288], ["S", "8b", 0.1537, 0.2077, 0.3953]], "relaxed_in": "r²SCAN", "starting_structure": "a calculated one from the Open Quantum Materials Database"}, "values": {"powder_d_pm_per_V": 9.94, "largest_d_with_pump_and_harmonic_polarised_alike_pm_per_V": 11.7, "light_polarised_for_that_d": "at θ = 56° from z and φ = 90° from x", "d_pm_per_V": {"d32": -10.5, "d31": -10.2, "d33": 1.83}, "refractive_indices_for_light_polarised": {"along a": 2.445, "along b": 2.494, "along c": 2.517}, "miller_ratio_pm_per_V": 0.072}, "ground_state": {"method": "r²SCAN", "program": "dft", "energy_above_hull_meV_per_atom": 12, "magnetic_order": "none"}, "notes_on_the_results": {"notes": ["Miller's ratio is the powder's d over the cube of the mean linear susceptibility. The run bounds its own numerical error at 0.01 pm/V in an entry of d.", "The remaining notes are on the crystal's structure and ground state.", "Another structure of this formula, one from the Materials Project in space group P2_1/c, lies 9 meV per atom below the crystal."]}, "run_times": {"this_property": ["r²SCAN DFPT Raman tensors and χ⁽²⁾ with their ground state (12 atoms, 4×4×4 k-mesh, 150-point k-mesh for the density and further k-points of its own for the field's response): 4.2 min on 16 vCPUs (AMD EPYC)."]}}